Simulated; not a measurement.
{"formula": "Li4(O2)3", "space_group": "Cc", "property": "band gap", "method": {"name": "HSE06, without phonons or spin–orbit coupling", "program": "dft", "known_error": "In our tests HSE06 and r²SCAN disagreed on which magnets are half-metals, as on Co₂MnSi and Co₂FeSi, and we have no test of one spin's gap against measurement."}, "notes": ["HSE06 exaggerates a metal's splitting of the spins, and can make a half-metal of one that really has no such gap, or no moments.", "The calculation keeps the crystal's symmetry, so it could miss a gap that needs orbitals or charges to order, or atoms to pair.", "The remaining notes are on the crystal's structure and ground state.", "r²SCAN can give a metal moments that are too large, or that the real one lacks, and can choose the wrong order."], "caution": "The crystal's structure or ground state is in some doubt; see the notes after the results.", "structure": {"cell": {"a": 8.339, "b": 10.531, "c": 5.375, "beta": 128.39}, "sites": [["Li", "4a", 0, 0.0279, 0], ["Li", "4a", 0.0409, 0.2617, 0.1737], ["Li", "4a", 0.0847, 0.4704, 0.6419], ["Li", "4a", 0.2998, 0.2453, 0.9212], ["O", "4a", 0.0451, 0.3203, 0.8355], ["O", "4a", 0.0468, 0.1847, 0.8305], ["O", "4a", 0.1916, 0.0753, 0.4739], ["O", "4a", 0.2925, 0.3232, 0.5781], ["O", "4a", 0.2926, 0.4576, 0.5721], ["O", "4a", 0.3916, 0.0773, 0.6802]], "relaxed_in": "r²SCAN", "starting_structure": "a guess, made by putting other elements into another crystal's structure, and relaxing or resizing it with learned potentials"}, "values": {"band_gap_eV": 0.0, "gap_of_one_spin_eV": 6.11, "sizes_of_the_largest_moments_within_atomic_spheres_μB": {"O": 0.32}}, "ground_state": {"method": "r²SCAN", "program": "dft", "energy_above_hull_meV_per_atom": 90, "band_gap_eV": 0.0, "magnetic_order": "ferromagnetic"}, "notes_on_the_results": {"notes": ["It is a half-metal in HSE06: the majority spin has a gap of 6.11 eV, with the Fermi level about 0.8 eV above the gap's lower edge.", "In r²SCAN it is a half-metal too.", "The remaining notes are on the crystal's structure and ground state.", "The crystal's relaxation began in space group I-43d with 20 atoms in the primitive cell, and didn't keep that symmetry.", "The crystal's O₂ or O₃ groups have unpaired electrons, which r²SCAN spreads into a band. The superoxides of K, Rb and Cs are really insulators (Kováčik et al., 2012, arXiv:1206.1423), and this crystal may well be one too."]}, "run_times": {"this_property": ["HSE06 single point with band energies (20 atoms, 75 k-points, bands at 11 k-points, spin-polarised): 1.8 min on 16 vCPUs (AMD EPYC)."]}}